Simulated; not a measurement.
{"formula": "Ti3Pd2Al3", "space_group": "Immm", "property": "a calculation that gave no result", "of": {"calculation": "magnetocrystalline anisotropy", "settings": {"functional": "r2SCAN", "self-consistent": false}}, "method": {"name": "magnetocrystalline anisotropy, for the crystal as relaxed in r²SCAN", "program": "dft"}, "notes": ["The remaining notes are on the crystal's structure and ground state.", "r²SCAN can give a metal moments that are too large, or that the real one lacks, and can choose the wrong order."], "caution": "The crystal's structure or ground state is in some doubt; see the notes after the results.", "structure": {"cell": {"a": 4.045, "b": 4.084, "c": 15.073}, "sites": [["Ti", "2a", 0, 0, 0], ["Ti", "4j", 0.5, 0, 0.1275], ["Pd", "4i", 0, 0, 0.247], ["Al", "2c", 0.5, 0.5, 0], ["Al", "4j", 0.5, 0, 0.3655]], "relaxed_in": "r²SCAN", "starting_structure": "a calculated one from the Alexandria database"}, "ground_state": {"method": "r²SCAN", "program": "dft", "energy_above_hull_meV_per_atom": 36, "magnetic_order": "ferromagnetic", "kind_of_order_is_decided_in_this_method": false}, "notes_on_the_results": {"notes": ["The anisotropy is not settled, since the spins' response to spin–orbit coupling could not be solved.", "The remaining notes are on the crystal's structure and ground state.", "The magnetic order is undecided, since the lowest states are too close to rank with confidence."]}, "run_times": {"this_calculation": ["r²SCAN single point with force-theorem magnetic anisotropy, stopped by an error (8 atoms, 405 k-points, spin-polarised): 49 s on 16 vCPUs (Intel Xeon)."]}}